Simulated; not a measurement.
{"formula": "BiSc6S3", "space_group": "P2_1/m", "property": "surface energy and work function", "of": {"face": "(1 0 0)", "termination": "Bi, with Sc at 0.31 Å beneath it as cut"}, "method": {"name": "r²SCAN on a slab", "program": "dft", "known_error": "In our r²SCAN tests on four faces of Fe and Ni, work functions were 0.25 to 1.0 eV too low, and Fe's mean surface energy matched measurement; other magnets' are untested."}, "notes": ["The slab was started in the crystal's magnetic order, and no other was tried at the face.", "The surface stress is rough: in our test on one face of a metal, it went from 0.8 to 1.9 N/m with the mesh and the thickness.", "The cut breaks 14.0 Bi–Sc (3.13 to 3.24 Å), 14.0 Sc–Sc (3.46 to 3.64 Å) and 4.7 Sc–S (2.50 Å) bonds per nm², for the two new faces together.", "The slab is bare and stoichiometric. A learned potential (PET-OMat) chose its cut and starting positions, from which r²SCAN relaxed it. A reconstruction may have been missed, and no other thickness was tried.", "The values leave out spin–orbit coupling."], "caution": "The crystal's structure or ground state is in some doubt; see the notes after the results.", "values": {"surface_energy_J_per_m2": 0.76, "work_function_eV": 3.39, "tensile_surface_stress_averaged_over_directions_N_per_m": 0.8, "outer_atoms_move_out_from_slab_middle_A": {"Bi": -0.18}}, "structure": {"cell": {"a": 9.925, "b": 3.634, "c": 11.786, "beta": 101.63}, "sites": [["Bi", "2e", 0.0562, 0.25, 0.185], ["Sc", "2e", 0.1919, 0.25, 0.9556], ["Sc", "2e", 0.3792, 0.25, 0.5093], ["Sc", "2e", 0.534, 0.25, 0.1179], ["Sc", "2e", 0.6727, 0.25, 0.7357], ["Sc", "2e", 0.7932, 0.25, 0.2938], ["Sc", "2e", 0.9123, 0.25, 0.5976], ["S", "2e", 0.15, 0.25, 0.5576], ["S", "2e", 0.5184, 0.25, 0.3357], ["S", "2e", 0.6439, 0.25, 0.9428]], "relaxed_in": "r²SCAN", "starting_structure": "a calculated one from the Alexandria database", "slab": {"atoms": 40, "thickness_A": 19.4, "surface_cell": {"a": 3.63, "b": 11.79, "gamma": 90.0}}}, "ground_state": {"method": "r²SCAN", "program": "dft", "energy_above_hull_meV_per_atom": 91, "magnetic_order": "antiferromagnetic", "kind_of_order_is_decided_in_this_method": false}, "notes_on_the_results": {"notes": ["The remaining notes are on the crystal's structure and ground state.", "The crystal's relaxation moved far from the starting structure.", "The magnetic order is undecided, since the lowest states are too close to rank with confidence. Only some starts reach its moments, and DFT often gives such a metal moments that the real one lacks, so this one's may not be real."]}, "run_times": {"this_property": ["The learned potential PET-OMat, first guess at the structure, which DFT may not use (20 atoms): 7 s on 4 vCPUs (Intel Xeon).", "The learned potential PET-OMat, screening and relaxations of candidate slabs, 4 runs: from 45 s (at most 96 atoms, 1 face) to 4.7 min (at most 96 atoms, 13 faces) on 16 vCPUs, summing to 8.2 min.", "r²SCAN relaxation in a fixed cell, 3 runs (spin-polarised, cell with vacuum): from 3.4 min (20 atoms, 40 k-points, 6 steps) to 11 min (40 atoms, 40 k-points, 6 steps) on 16 vCPUs (Intel Xeon), summing to 21 min.", "r²SCAN single point, 6 runs (spin-polarised): from 2.0 min (20 atoms, 90 k-points, cell with vacuum) to 10 min (40 atoms, 60 k-points, cell with vacuum) on 16 vCPUs, summing to 26 min.", "Together these used 15 vCPU-hours.", "These runs were for 3 cuts of its faces together."]}}